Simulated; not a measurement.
{"formula": "K3UNb2O9", "space_group": "P-3m1", "property": "electric field gradients and quadrupole couplings", "method": {"name": "r²SCAN+U (U = 1 eV on uranium)", "program": "dft", "known_error": "In our tests on 74 crystals, none a known magnet or with a U, 83 quadrupole couplings lay typically 10% from the measured ones, but small ones can be far off, and in four salts with nearly degenerate d orbitals Fe's Mössbauer splittings were mostly 1.6 to 3 times too large."}, "notes": ["The gradients are for atoms at rest. Vzz is the tensor's principal value of largest size. A coupling is the size of eQVzz/h, for the isotope's tabulated quadrupole moment Q (Stone, IAEA, INDC(NDS)-0833, 2021). A site's number counts its element's sites in the structure's order.", "Spin–orbit coupling is left out, which can move the gradients at and beside U. In our tests it moved some heavy elements' by next to nothing, and Bi's in Bi₂Se₃ by over half.", "The gradients are those of the magnetic state, whose order, uneven filling of the orbitals or slight distortion can give a site a gradient or an asymmetry that the structure's symmetry forbids. Where it makes a site's atoms differ, the largest is given. An NQR line leaves out the hyperfine field of that order, which would split it.", "The remaining notes are on the crystal's structure and ground state.", "The ground state's moments on uranium are the spins alone, without the orbital moments that spin–orbit coupling brings. The real moments on uranium, and their order, may be quite different, or they may vanish.", "In our tests on UO₂, CeO₂ and CeF₃, the gap in r²SCAN+U was about 1 to 3 eV too narrow (against the measured gaps in Chen and Kaltsoyannis, J. Phys. Chem. C 126, 11426, 2022; Lukens et al., Chemical Science, 2023; and Itoh et al., Journal of Luminescence, 2009).", "With spin–orbit coupling a gap in r²SCAN+U is usually too narrow, so it needn't be nearer the real one than the gap without.", "r²SCAN+U can choose the wrong magnetic order, or give one to a crystal that really has none."], "caution": "The crystal's structure or ground state is in some doubt; see the notes after the results.", "values": {"sites": {"K1": {"Vzz_1e21_V_per_m2": 0.33, "asymmetry": 0.0, "isotope": "39K", "quadrupole_coupling_size_MHz": 0.478, "highest_NQR_line_MHz": 0.239}, "K2": {"Vzz_1e21_V_per_m2": -0.092, "asymmetry": 0.0, "isotope": "39K", "quadrupole_coupling_size_MHz": 0.134, "highest_NQR_line_MHz": 0.067}, "U": {"Vzz_1e21_V_per_m2": null}, "Nb": {"Vzz_1e21_V_per_m2": 0.64, "asymmetry": 0.0, "Vzz_axis": "along c", "isotope": "93Nb", "quadrupole_coupling_size_MHz": 4.99, "highest_NQR_line_MHz": 0.831}, "O1": {"Vzz_1e21_V_per_m2": 1.57, "asymmetry": 0.07, "isotope": "17O", "quadrupole_coupling_size_MHz": 0.969, "highest_NQR_line_MHz": 0.29}, "O2": {"Vzz_1e21_V_per_m2": 1.63, "asymmetry": 0.02, "isotope": "17O", "quadrupole_coupling_size_MHz": 1.01, "highest_NQR_line_MHz": 0.302}}}, "structure": {"cell": {"a": 5.793, "c": 7.115}, "sites": [["K", "1a", 0, 0, 0], ["K", "2d", "1/3", "2/3", 0.3308], ["U", "1b", 0, 0, 0.5], ["Nb", "2d", "1/3", "2/3", 0.8428], ["O", "3e", 0.5, 0, 0], ["O", "6i", 0.1735, 0.8265, 0.6775]], "relaxed_in": "r²SCAN+U (U = 1 eV on uranium)", "starting_structure": "a calculated one from the Alexandria database"}, "ground_state": {"method": "r²SCAN+U", "program": "dft", "energy_above_hull_meV_per_atom": 19, "magnetic_order": "ferromagnetic", "kind_of_order_is_decided_in_this_method": false}, "notes_on_the_results": {"notes": ["In 10²¹ V/m², Vzz comes out as −8.06 (asymmetry 0.00) at U. That isn't given as a value, since the f shell may be partly filled, and this calculation can't be relied on for which of its orbitals are filled.", "By Löwdin's projections, Nb's d orbitals hold 3.05 electrons, and dxy + dx²−y² − (dxz + dyz)/2 − dz² is 0.00, with z along the axis of Vzz. These counts move charge from anions to cations, so they compare only between sites with like neighbours, and to about 0.03 electron. A positive imbalance makes Vzz more positive, but uneven p orbitals, which aren't counted, often outweigh it.", "The remaining notes are on the crystal's structure and ground state.", "The magnetic order is undecided, since the lowest states are too close to rank with confidence.", "The electrons with a U may settle in several states, and this is the lowest that a search found in this cell."]}, "run_times": {"this_property": ["r²SCAN+U single point with electric field gradients (15 atoms, 288 k-points, spin-polarised): 20 s on 16 vCPUs (Intel Xeon).", "r²SCAN+U single point (15 atoms, 288 k-points, spin-polarised): 27 s on 16 vCPUs (Intel Xeon).", "Together these used 13 vCPU-minutes."]}}